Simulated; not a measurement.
{"formula": "Sr2Ir2In", "space_group": "C2/c", "property": "relaxed structure and formation energy", "method": {"name": "r²SCAN", "program": "our DFT code", "known_error": "On alloys and other crystals with few anions or none in our tests, it missed measured formation enthalpies by 0.05 eV per atom and volumes by 1.5% on average. Its competing phases and elements may have used one too. Put on one zero, their energies agreed within 0.13 meV per atom in nine of ten, but about one magnetic run in fifty ended in another state."}, "notes": ["A learned potential took the relaxation's first steps, and DFT finished it. No distortion of lower symmetry was looked for, except any that an order of spins or orbitals brings, so the crystal may be unstable against one.", "The values with spin–orbit coupling rest on a further run, with no atom moved. All the others leave it out. In our tests on six compounds, our DFT code and VASP differed by 0.01 eV per atom on average in the coupling's effect on the formation energy.", "The hull is built from a list of measured and predicted phases of these elements, in the same method. Most of those were relaxed by a learned potential and then loosely by DFT, which in a few left the potential's cell as it was.", "In our tests the cohesive energies of 22 transition metals missed by 0.4 eV per atom on average, and a compound carries its elements' errors in proportion.", "The states at the Fermi level are averaged over about 0.1 eV.", "The formation energy is relative to fcc Sr (ferromagnetic in r²SCAN, unlike the real metal; the moments lower that metal by about 8 meV per Sr atom), fcc Ir and tetragonal In.", "Our list of phases has no other structure of this formula, so none was compared."], "values": {"formation_energy_eV_per_atom": -0.443, "energy_above_hull_meV_per_atom": 10, "cohesive_energy_eV_per_atom": 4.49, "band_gap_eV": 0.0, "states_at_fermi_level_per_eV_per_atom": 0.53, "unenhanced_sommerfeld_coefficient_mJ_per_K2_per_mol_of_atoms": 1.26, "density_g_per_cm3": 9.01, "volume_Å3_per_atom": 24.87, "magnetic_order": "none", "formation_energy_with_spin_orbit_eV_per_atom": -0.425, "band_gap_with_spin_orbit_eV": 0.0, "states_at_fermi_level_with_spin_orbit_per_eV_per_atom": 0.63, "dimensions_of_bonding": 3, "is_polar": false, "nearest_neighbours_Å": {"Ir–Ir": 2.48, "Ir–In": 2.75, "Sr–Ir": 3.13}, "neighbours": {"Sr": "6 Ir at 3.13 to 3.29 Å, 4 In at 3.36 to 3.80 Å and 5 Sr at 3.73 to 3.89 Å", "Ir": "1 Ir at 2.48 Å, 2 In at 2.75 and 2.77 Å and 6 Sr at 3.13 to 3.29 Å", "In": "4 Ir (2 at 2.75 and 2 at 2.77 Å) and 8 Sr at 3.36 to 3.80 Å"}, "lowest_mixture_of_other_formulas": [{"formula": "SrIr2", "space_group": "P4_132", "share_of_atoms": 0.6, "formation_energy_eV_per_atom": -0.379, "structure_is_from": "our own calculations"}, {"formula": "SrIn", "space_group": "Fdd2", "share_of_atoms": 0.4, "formation_energy_eV_per_atom": -0.564, "structure_is_from": "the Materials Project"}], "energy_above_that_mixture_meV_per_atom": 10}, "structure": {"cell": {"a": 10.394, "b": 6.047, "c": 8.11, "beta": 102.7}, "sites": [["Sr", "8f", 0.1469, 0.1411, 0.1434], ["Ir", "8f", 0.1458, 0.3447, 0.509], ["In", "4e", 0, 0.5986, 0.25]], "relaxed_in": "r²SCAN", "before_relaxation": {"source": "a calculated one, made by putting other elements into a structure from the Materials Project or the Crystallography Open Database and relaxing it with the learned potential PET-OMat", "space_group": "C2/c", "cell": {"a": 10.491, "b": 6.106, "c": 8.141, "beta": 102.69}, "sites": [["Sr", "8f", 0.1472, 0.1396, 0.1438], ["Ir", "8f", 0.146, 0.346, 0.5088], ["In", "4e", 0, 0.599, 0.25]]}}, "notes_on_the_results": {"notes": ["The relaxed crystal is itself among the listed phases, one from OQMD.", "No lower state came from starting with parallel or opposed spins."]}, "run_times": {"relaxation_and_ground_state": ["The learned potential PET-MAD, first guess at the structure, which DFT may not use (10 atoms): 14 s on 4 vCPUs (AMD EPYC).", "Our DFT code, r²SCAN single point, 2 runs (10 atoms): 14 s (144 k-points, light settings) and 18 s (48 k-points, spin-polarised) on 4 vCPUs (AMD EPYC).", "Our DFT code, r²SCAN single point, 9 runs: from 10 s (10 atoms, 144 k-points, spin-polarised, light settings) to 18 s (10 atoms, 384 k-points) on 16 vCPUs (AMD EPYC), summing to 2.0 min.", "Our DFT code, r²SCAN relaxation (10 atoms, 180 k-points, 5 steps): 21 s on 16 vCPUs (AMD EPYC).", "Our DFT code, r²SCAN single point with band energies (10 atoms, 192 k-points, bands at 268 k-points): 26 s on 16 vCPUs (AMD EPYC).", "Our DFT code, r²SCAN single point with density of states (10 atoms, 75 k-points, 600-point k-mesh for the density of states): 12 s on 16 vCPUs (AMD EPYC).", "Our DFT code, r²SCAN+SOC single point with density of states (10 atoms, 75 k-points, 600-point k-mesh for the density of states): 30 s on 16 vCPUs (AMD EPYC).", "Together these used 59 vCPU-minutes."]}}